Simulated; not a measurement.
{"formula": "Nb4CuSi", "space_group": "P4/mcc", "property": "electric field gradients and quadrupole couplings", "method": {"name": "r²SCAN", "program": "dft", "known_error": "In our tests on 74 crystals, 83 quadrupole couplings of various elements lay typically 10% from the measured ones, and within 25% four times in five, though small ones can be far off."}, "notes": ["The gradients are for atoms at rest. Vzz is the tensor's principal value of largest size. A coupling is the size of eQVzz/h, for the isotope's tabulated quadrupole moment Q (Stone, IAEA, INDC(NDS)-0833, 2021)."], "caution": "Some of these results are doubtful; see the notes after them.", "values": {"sites": {"Nb": {"Vzz_1e21_V_per_m2": 5.32, "asymmetry": 0.38, "isotope": "93Nb", "quadrupole_coupling_size_MHz": 41.2, "highest_NQR_line_MHz": 6.78}, "Cu": {"Vzz_1e21_V_per_m2": 0.55, "asymmetry": 0.0, "Vzz_axis": "along c (towards a neighbouring Cu)", "isotope": "63Cu", "quadrupole_coupling_size_MHz": 2.94, "highest_NQR_line_MHz": 1.47}, "Si": {"Vzz_1e21_V_per_m2": 4.14, "asymmetry": 0.0}}}, "structure": {"cell": {"a": 6.209, "c": 5.029}, "sites": [["Nb", "8m", 0.1591, 0.3416, 0], ["Cu", "2a", 0, 0, 0.25], ["Si", "2c", 0.5, 0.5, 0.25]], "relaxed_in": "r²SCAN", "starting_structure": "a calculated one from the Materials Project"}, "ground_state": {"method": "r²SCAN", "program": "dft", "energy_above_hull_meV_per_atom": 52, "magnetic_order": "none"}, "notes_on_the_results": {"notes": ["At Cu, a coarser mesh of k-points changes the gradient by 8%.", "By Löwdin's projections, Cu's d orbitals hold 9.55 electrons, and dxy + dx²−y² − (dxz + dyz)/2 − dz² is −0.04, with z along the axis of Vzz. These counts move charge from anions to cations, so they compare only between sites with like neighbours, and to about 0.03 electron. A positive imbalance makes Vzz more positive, but uneven p orbitals, which aren't counted, often outweigh it.", "At Nb and Si, a coarser mesh of k-points may change the gradient by up to a quarter, or by 0.04 × 10²¹ V/m² where it is small."]}, "run_times": {"this_property": ["r²SCAN single point with electric field gradients (12 atoms, 900 k-points): 9 s on 16 vCPUs (AMD EPYC).", "r²SCAN single point with electric field gradients (12 atoms, 448 k-points): 20 s on 4 vCPUs (AMD EPYC).", "r²SCAN single point (12 atoms, 448 k-points): 25 s on 4 vCPUs (AMD EPYC).", "Together these used 5.4 vCPU-minutes."]}}